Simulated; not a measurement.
{"formula": "K3PaTa2O9", "space_group": "P-3m1", "property": "band gap", "method": {"name": "HSE06, without phonons or spin–orbit coupling, but for the values that name the coupling", "program": "dft", "known_error": "In our three tests on gaps that end in an empty f level, HSE06 without spin–orbit coupling lay 0 to 1.1 eV above the measured optical gap."}, "notes": ["The change that spin–orbit coupling makes to the gap is from HSE06 made self-consistent with it.", "The remaining notes are on the crystal's structure and ground state.", "Few compounds of Pa have been made, so a missing competing phase is likelier than usual."], "values": {"band_gap_eV": 4.34, "gap_type": "indirect", "valence_top_at": "A", "conduction_bottom_at": "Γ", "least_direct_gap_eV": 4.54, "least_direct_gap_at": "Γ", "band_gap_with_spin_orbit_eV": 4.21, "least_direct_gap_with_spin_orbit_eV": 4.28}, "structure": {"cell": {"a": 5.807, "c": 7.142}, "sites": [["K", "1a", 0, 0, 0], ["K", "2d", "1/3", "2/3", 0.3303], ["Pa", "1b", 0, 0, 0.5], ["Ta", "2d", "1/3", "2/3", 0.8443], ["O", "3e", 0.5, 0, 0], ["O", "6i", 0.1744, 0.8256, 0.6794]], "relaxed_in": "r²SCAN", "starting_structure": "a calculated one from the Alexandria database"}, "ground_state": {"method": "r²SCAN", "program": "dft", "energy_above_hull_meV_per_atom": 11, "band_gap_eV": 3.39, "band_gap_with_spin_orbit_eV": 3.25, "magnetic_order": "none"}, "run_times": {"this_property": ["HSE06 single point with band energies (15 atoms, 36 k-points, bands at 3 k-points): 38 s on 16 vCPUs (AMD EPYC).", "HSE06 single point (15 atoms, 18 k-points): 15 s on 16 vCPUs (Intel Xeon).", "HSE06+SOC single point (15 atoms, 18 k-points): 97 s on 16 vCPUs (Intel Xeon).", "Together these used 40 vCPU-minutes."]}}